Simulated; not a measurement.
{"formula": "Nb2NiB3", "space_group": "Fmmm", "property": "relaxed structure and formation energy", "method": {"name": "r²SCAN", "program": "dft", "known_error": "On alloys and other crystals with few anions or none in our tests, it missed measured formation enthalpies by 0.05 eV per atom and volumes by 1.5% on average. Its competing phases and elements may have used any of our builds. Put on one zero, their energies agreed within 0.13 meV per atom in nine of ten, but about one magnetic run in fifty ended in another state."}, "notes": ["A learned potential took the relaxation's first steps, and DFT finished it. No distortion of lower symmetry was looked for, except any that an order of spins or orbitals brings, so the crystal may be unstable against one.", "The hull is built from a list of measured and predicted phases of these elements, in the same method. Most of those were relaxed by a learned potential and then loosely by DFT, which in a few left the potential's cell as it was.", "In our tests the cohesive energies of 22 transition metals missed by 0.4 eV per atom on average, and a compound carries its elements' errors in proportion.", "The states at the Fermi level are averaged over about 0.1 eV.", "A label such as Nb1 counts that element's sites, in the structure's order.", "The formation energy is relative to bcc Nb, ferromagnetic fcc Ni and α-rhombohedral B.", "Our list of phases has no other structure of this formula, so none was compared."], "values": {"formation_energy_eV_per_atom": -0.672, "energy_above_hull_meV_per_atom": 59, "cohesive_energy_eV_per_atom": 6.69, "band_gap_eV": 0.0, "states_at_fermi_level_per_eV_per_atom": 0.18, "unenhanced_sommerfeld_coefficient_mJ_per_K2_per_mol_of_atoms": 0.42, "density_g_per_cm3": 7.42, "volume_Å3_per_atom": 10.33, "magnetic_order": "none", "dimensions_of_bonding": 3, "is_polar": false, "nearest_neighbours_Å": {"B–B": 1.79, "Ni–B": 1.98, "Nb–B": 2.41, "Nb–Ni": 2.52}, "neighbours": {"Nb1": "4 Ni at 2.52 Å, 8 B at 2.56 Å and 8 Nb (4 at 3.27, 2 at 3.28 and 2 at 3.34 Å)", "Nb2": "10 B (6 at 2.41 and 4 at 2.60 Å), 2 Ni at 2.56 Å and 7 Nb (1 at 3.23, 4 at 3.27 and 2 at 3.28 Å)", "Ni": "3 B (1 at 1.98 and 2 at 2.00 Å) and 6 Nb (4 at 2.52 and 2 at 2.56 Å) [NiB₃ trigonal plane]", "B1": "2 B at 1.79 Å (120° apart), 1 Ni at 1.98 Å and 6 Nb (2 at 2.41 and 4 at 2.56 Å)", "B2": "2 B at 1.79 Å (120° apart), 1 Ni at 2.00 Å and 6 Nb (2 at 2.41, 2 at 2.56 and 2 at 2.60 Å)"}, "shortest_distances_of_other_pairs_Å": {"Ni–Ni": 3.77}, "lowest_mixture_of_other_formulas": [{"formula": "NbNiB2", "space_group": "Pnma", "share_of_atoms": 0.667, "formation_energy_eV_per_atom": -0.671, "structure_is_from": "the Materials Project"}, {"formula": "NbB", "space_group": "Cmcm", "share_of_atoms": 0.333, "formation_energy_eV_per_atom": -0.851, "structure_is_from": "the Materials Project"}], "energy_above_that_mixture_meV_per_atom": 59}, "structure": {"cell": {"a": 6.556, "b": 6.677, "c": 11.324}, "sites": [["Nb", "8f", 0.25, 0.25, 0.25], ["Nb", "8h", 0, 0.2417, 0], ["Ni", "8i", 0, 0, 0.3325], ["B", "8i", 0, 0, 0.1577], ["B", "16n", 0.2366, 0, 0.0792]], "relaxed_in": "r²SCAN", "before_relaxation": {"source": "a calculated one from the Alexandria database", "space_group": "Fmmm", "cell": {"a": 6.597, "b": 6.736, "c": 11.363}, "sites": [["Nb", "8f", 0.25, 0.25, 0.25], ["Nb", "8h", 0, 0.2405, 0], ["Ni", "8i", 0, 0, 0.333], ["B", "8i", 0, 0, 0.1575], ["B", "16n", 0.2356, 0, 0.0792]]}}, "notes_on_the_results": {"notes": ["No lower state came from starting with parallel or opposed spins.", "Its electrons could fill whole bands, but these overlap the next by at least 0.95 eV."]}, "run_times": {"relaxation_and_ground_state": ["The learned potential PET-OMat, first guess at the structure, which DFT may not use (12 atoms): 10 s on 4 vCPUs (Intel Xeon).", "r²SCAN single point, 6 runs (12 atoms): from 5 s (75 k-points, spin-polarised) to 15 s (256 k-points, spin-polarised, light settings) on 4 vCPUs, summing to 56 s.", "r²SCAN single point, 5 runs: from 8 s (12 atoms, 864 k-points) to 12 s (24 atoms, 128 k-points, spin-polarised, light settings) on 16 vCPUs (AMD EPYC), summing to 51 s.", "r²SCAN relaxation (12 atoms, 288 k-points, 5 steps): 7 s on 16 vCPUs (AMD EPYC).", "r²SCAN single point with band energies (12 atoms, 360 k-points, bands at 266 k-points): 10 s on 16 vCPUs (AMD EPYC).", "Together these used 23 vCPU-minutes."]}}